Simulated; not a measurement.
{"formula": "RuP", "space_group": "Pnma", "property": "magnetic ordering temperature, exchange couplings and magnons", "method": {"name": "r²SCAN linear response, with a classical Monte Carlo", "program": "The DFT code and UppASD 6.0.2"}, "notes": ["The spins are turned slightly, with all the electrons free to relax, and the energy is mapped on E = −Σ J e·e over pairs of unit vectors, so a positive J favours parallel spins.", "The Curie–Weiss temperature is much rougher than an ordering temperature, and can have the wrong sign where couplings compete.", "A coupling's neighbours are the number of such pairs that an atom of its first site has, on average."], "caution": "Some of these results are doubtful; see the notes after them.", "structure": {"cell": {"a": 5.527, "b": 3.183, "c": 6.129}, "sites": [["Ru", "4c", 0.0122, 0.25, 0.2068], ["P", "4c", 0.3102, 0.25, 0.9341]], "relaxed_in": "r²SCAN", "starting_structure": "a calculated one from the Materials Project"}, "values": {"neel_temperature_K": 90, "mean_field_temperature_K": 152, "curie_weiss_temperature_K": 98, "model_keeps_the_order": true, "magnon_bandwidth_meV": 490, "fastest_magnon_speed_km_per_s": 85, "mean_spins_with_what_they_induce_μB": {"Ru": 0.27}, "chief_couplings": [{"pair": "Ru–Ru", "distance_Å": 2.81, "neighbours": 2, "spins": "parallel", "J_meV": -1.8}, {"pair": "Ru–Ru", "distance_Å": 3.0, "neighbours": 2, "spins": "opposed", "J_meV": -0.6}, {"pair": "Ru–Ru", "distance_Å": 3.18, "neighbours": 2, "spins": "parallel", "J_meV": 12.0}, {"pair": "Ru–Ru", "distance_Å": 3.93, "neighbours": 2, "spins": "opposed", "J_meV": -1.0}, {"pair": "Ru–Ru", "distance_Å": 4.25, "neighbours": 4, "spins": "parallel", "J_meV": 0.5}, {"pair": "Ru–Ru", "distance_Å": 5.41, "neighbours": 2, "spins": "opposed", "J_meV": -0.9}, {"pair": "Ru–Ru", "distance_Å": 6.37, "neighbours": 2, "spins": "parallel", "J_meV": 2.8}, {"pair": "Ru–Ru", "distance_Å": 6.37, "neighbours": 8, "spins": "half opposed", "J_meV": 0.1}]}, "ground_state": {"method": "r²SCAN", "program": "dft", "energy_above_hull_meV_per_atom": 0, "magnetic_order": "antiferromagnetic"}, "notes_on_the_results": {"notes": ["In this calculation it is a metal.", "All of one atom's couplings add up to: Ru +39.2 meV. In such a sum each counts as positive where it favours this order. The model fades them out between 12 and 24 Å, and each sum is of the faded ones, though the chief couplings are given whole. In the model, parallel spins lie 6.9 meV per spin above this order, with the structure held.", "This order isn't quite stable in the model, but cooling it in UppASD finds nothing that is lower by a thousandth of its energy. But the DFT code, with all the couplings that its k-mesh gives and none faded out, warned that the order is unstable. So it is doubtful that the order holds, though the model keeps it.", "In one direction its order has next to no stiffness, since its layers or chains are hardly coupled or since couplings cancel, and a lone layer or chain of such spins never quite orders. So the Monte Carlo's figure is only an estimate: the temperature at which the order spreads across the finite sample that was simulated, or across one of its layers. Whether and where the real crystal orders would depend on its anisotropy and on quantum fluctuations, which are left out.", "The magnons are from linear spin-wave theory without anisotropy. The long waves' speed in the slowest direction couldn't be settled. The higher magnons would be broadened by the electrons' spin flips. The model holds these small moments at a fixed size, so its magnons may be far off.", "The response is on a k-mesh of 768 points, with a smearing of 0.1 eV.", "Moments this small change their size as they turn, which the model leaves out, so the temperatures may be wrong by a factor of two or more.", "A metal's distant couplings converge slowly. In our test on 142 metals of up to 16 atoms, by the force theorem, a k-mesh 1.5 times as fine, with the couplings faded out by 36 Å, changed the mean-field temperature by a median 1%. It changed those stiffnesses and magnon speeds that we would give as values by a median 3%, and one in ten by over 14%, and it reversed the order's stability against small turns in 9 of the metals.", "The remaining notes are on the crystal's structure and ground state.", "DFT often gives a metal weak moments that the real one lacks, so this one's may not be real."]}, "run_times": {"this_property": ["r²SCAN single point (8 atoms, 144 k-points, spin-polarised, light settings): 33 s on 4 vCPUs (Intel Xeon).", "r²SCAN single point with exchange couplings (8 atoms, 768 k-points, spin-polarised): 15 min on 8 vCPUs (Intel Xeon).", "UppASD, classical Heisenberg Monte Carlo temperature scan with the model's ground state and spin waves (4 spins and 4,264 couplings per cell, supercells of some thousands of spins): 6.7 min on 4 vCPUs (AMD EPYC).", "Together these used 2.5 vCPU-hours."]}}